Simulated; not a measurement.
{"formula": "ScCrV2O6", "space_group": "P1", "property": "altermagnetism and spin splitting", "method": {"name": "r²SCAN+U (U = 1 eV on Cr and 1 eV on V)", "program": "dft", "known_error": "Its classing of a given order agreed with a second analysis for all 137 antiferromagnets in our tests, so it is as sure as the calculated order and structure."}, "notes": ["These values belong to the calculated collinear order, which may well not be the real one, and another order would have others.", "In the calculated order, spins are opposed in all of the Cr–V1 pairs at 2.78 Å and in all of the Cr–V2 pairs at 2.95 Å. An element's sites are numbered as they come in the structure. The real crystal's pattern can be another.", "The remaining notes are on the crystal's structure and ground state.", "In our tests on oxides, the gap in r²SCAN with a U missed measured ones by 0.5 eV on average, and was about as often too wide as too narrow.", "r²SCAN+U can choose the wrong magnetic order, or give one to a crystal that really has none.", "With a U, an order of the d orbitals can distort a crystal far more than it really does."], "caution": "The crystal's structure or ground state is in some doubt; see the notes after the results.", "structure": {"cell": {"a": 5.076, "b": 5.089, "c": 5.47, "alpha": 90.7, "beta": 117.23, "gamma": 119.34}, "sites": [["Sc", "1a", 0, 0, 0], ["Cr", "1a", 0.9767, 0.4901, 0.4682], ["V", "1a", 0.5745, 0.2934, 0.8683], ["V", "1a", 0.5851, 0.7991, 0.3888], ["O", "1a", 0.0801, 0.891, 0.6669], ["O", "1a", 0.0946, 0.6878, 0.1859], ["O", "1a", 0.4634, 0.575, 0.6787], ["O", "1a", 0.4947, 0.4118, 0.1834], ["O", "1a", 0.7668, 0.0966, 0.1741], ["O", "1a", 0.7726, 0.1966, 0.6693]], "relaxed_in": "r²SCAN+U (U = 1 eV on Cr and 1 eV on V)", "starting_structure": "a calculated one from the Alexandria database"}, "values": {"is_altermagnet": false, "largest_spin_moment_within_a_sphere_μB": 2.41}, "ground_state": {"method": "r²SCAN+U", "program": "dft", "energy_above_hull_meV_per_atom": 34, "magnetic_order": "antiferromagnetic"}, "notes_on_the_results": {"notes": ["It isn't an altermagnet, since a translation takes one spin's atoms to the other's, which makes the two spins' bands the same at every k-point. None of the orders that were searched is one.", "The remaining notes are on the crystal's structure and ground state.", "The crystal's relaxation began in space group R3 with 10 atoms in the primitive cell, and didn't keep that symmetry.", "Against the structure on which the magnetic orders were first compared, the lowest one's relaxation strains the crystal by up to 1.2% and shifts atoms by up to 0.06 Å."]}}